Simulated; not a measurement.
{"formula": "CuP2TeO8", "space_group": "P2_1/m", "property": "band gap and magnetic moments under pressure", "method": {"name": "r²SCAN, from cells of slightly less and more volume with the shape and atoms relaxed, at 0 K", "program": "dft", "known_error": "In our tests of r²SCAN on nine mostly stiff crystals without moments, the gap's dE/d ln V was on average 1.0 eV from the measured one and its dE/dP 7 meV per GPa, though a soft crystal's error per GPa can be many times that, and those tests say nothing of a magnet's slopes."}, "notes": ["The slopes leave out spin–orbit coupling, which can change them.", "The remaining notes are on the crystal's structure and ground state.", "r²SCAN binds monovalent Cu in oxides too weakly against divalent Cu and the metal, by about 0.1 eV for each Cu atom in our test against measurement. So it makes Cu₂O unstable against CuO and Cu, though the real one is stable.", "r²SCAN can choose the wrong magnetic order, or give one to a crystal that really has none."], "caution": "Some of these results are doubtful; see the notes after them.", "values": {"gap_slope_with_pressure_meV_per_GPa": null, "gap_slope_with_log_volume_eV": null, "least_direct_gap_slope_with_log_volume_eV": null, "log_moment_slope_with_log_volume": null, "hydrostatic_bulk_modulus_GPa": null}, "structure": {"cell": {"a": 4.957, "b": 6.39, "c": 9.831, "beta": 102.72}, "sites": [["Cu", "2e", 0.2164, 0.25, 0.1954], ["P", "2e", 0.7395, 0.25, 0.4017], ["P", "2e", 0.8597, 0.25, 0.8828], ["Te", "2e", 0.2646, 0.25, 0.6693], ["O", "2e", 0.1574, 0.25, 0.8431], ["O", "2e", 0.4282, 0.25, 0.386], ["O", "2e", 0.8658, 0.25, 0.5611], ["O", "2e", 0.9226, 0.25, 0.0394], ["O", "4f", 0.3066, 0.5586, 0.1837], ["O", "4f", 0.1529, 0.5629, 0.6688]], "relaxed_in": "r²SCAN", "starting_structure": "a calculated one from the Materials Project"}, "ground_state": {"method": "r²SCAN", "program": "dft", "energy_above_hull_meV_per_atom": 22, "band_gap_eV": 1.79, "band_gap_with_spin_orbit_eV": 1.78, "magnetic_order": "antiferromagnetic"}, "notes_on_the_results": {"notes": ["Under pressure the cell has a strain that costs next to nothing, so no slope is given.", "Its elastic constants didn't settle whether the structure is mechanically stable, and these results are for it with its symmetry kept.", "The remaining notes are on the crystal's structure and ground state.", "The crystal's relaxation moved far from the starting structure.", "Without a U, the gap in r²SCAN of a compound with moments on an open d shell can be several times too narrow."]}, "run_times": {"this_property": ["r²SCAN relaxation in a fixed cell, 7 runs (48 atoms, 72 k-points, spin-polarised): from 3.3 min (10 steps) to 6.6 min (14 steps) on 16 vCPUs (AMD EPYC), summing to 32 min."]}}